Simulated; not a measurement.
{"formula": "BaP3", "space_group": "C2/m", "property": "Bader charges", "method": {"name": "r²SCAN, with Bader's analysis of the density", "program": "our DFT code", "known_error": "In our tests on over 100 crystals, our DFT code's and VASP's mean charges of an element differed by 0.01 e in the median, and by about 0.3 e at most, in perchlorates, where our DFT code's match a calculation with all the electrons."}, "notes": ["Sites are numbered by element in the order of the structure's list, and are given only where an element's atoms differ by 0.05 e or more.", "A Bader charge is not an oxidation state: in a salt it's usually smaller, and in an alloy it also counts how the atoms share the space.", "Our own script averages the atoms' charges, and gives any maximum of the density on a bond between two like atoms of a non-metal or metalloid to those atoms.", "The remaining notes are on the crystal's structure and ground state.", "A crystal with this formula and space group has been made, but this one began from another, predicted structure, and needn't have the same arrangement of atoms."], "caution": "The crystal's structure or ground state is in some doubt; see the notes after the results.", "values": {"mean_charges_e": {"Ba": 1.37, "P": -0.46}, "charges_of_unlike_sites_e": {"P1": -0.21, "P2": -0.58}, "mean_basin_volumes_Å3": {"Ba": 26.7, "P": 24.0}}, "structure": {"cell": {"a": 9.752, "b": 7.433, "c": 5.946, "beta": 113.72}, "sites": [["Ba", "4i", 0.1615, 0, 0.3522], ["P", "4i", 0.4787, 0, 0.1759], ["P", "8j", 0.1412, 0.2482, 0.8345]], "relaxed_in": "r²SCAN", "starting_structure": "a calculated one from the Alexandria database"}, "ground_state": {"method": "r²SCAN", "program": "our DFT code", "energy_above_hull_meV_per_atom": 34, "magnetic_order": "none"}, "notes_on_the_results": {"notes": ["The remaining notes are on the crystal's structure and ground state.", "The crystal lies 34 meV per atom above another structure of this formula, one from the Materials Project in space group C2/m too but with its atoms arranged differently.", "In r²SCAN, a gap as narrow as this crystal's is often half the real one, or less."]}, "run_times": {"this_property": ["Our DFT code, r²SCAN single point with Bader charges (8 atoms, 192 k-points): 13 s on 4 vCPUs (AMD EPYC)."]}}